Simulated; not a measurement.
{"formula": "Zr(HPO4)2·H2O", "space_group": "P2_1/c", "property": "point defect", "of": {"defect": "interstitial Zr"}, "method": {"name": "r²SCAN+rVV10 supercell at one k-point, searched from several starting structures in PBEsol, corrected for its size, and set against HSE06's band edges", "program": "VASP 6.6.1, with our DFT code for the band edges and the permittivity, and pydefect 0.10.1 for the correction"}, "notes": ["Charges from +4 to −2 were calculated, in a supercell of 128 atoms whose images lie 10.3 Å apart. There, at one mean-value k-point, away from Γ, VASP relaxed 15 defect structures with PBEsol, and then, with r²SCAN+rVV10, the best at each charge that the defect held. A relaxation stops, often at its first step in the second functional, once it is predicted to gain under 4 meV more in the first or 8 meV in the second, and that gain is counted. One that runs out of steps may have up to 50 meV left. The size correction (after Kumagai and Oba) uses a static permittivity of 5.5 to 8.4 by axis.", "Each charge's spin was chosen at a k-point that splits degenerate levels, and in PBEsol unless another came close there, so a higher one may be the true one. Only its likeliest places were calculated, so a lower one may have been missed. Only the nearest neighbours are listed, so longer bonds may be left out.", "The remaining notes are on the crystal's structure and ground state.", "The gap in r²SCAN+rVV10 is typically 20 to 30% too narrow, by our tests."], "caution": "Some of these results are doubtful; see the notes after them.", "structure": {"cell": {"a": 8.9, "b": 5.168, "c": 16.02, "beta": 111.43}, "sites": [["Zr", "4e", 0.24, 0.2455, 0.487], ["H", "4e", 0.1635, 0.0747, 0.2412], ["H", "4e", 0.2012, 0.6153, 0.2521], ["H", "4e", 0.3114, 0.7207, 0.831], ["H", "4e", 0.4251, 0.7374, 0.7307], ["P", "4e", -0.0044, 0.7452, 0.3827], ["P", "4e", 0.4718, 0.7393, 0.6067], ["O", "4e", 0.0504, 0.0251, 0.4017], ["O", "4e", 0.1025, 0.238, 0.2211], ["O", "4e", 0.1149, 0.1637, 0.0686], ["O", "4e", 0.1405, 0.5631, 0.406], ["O", "4e", 0.2642, 0.7258, 0.766], ["O", "4e", 0.3274, 0.5835, 0.0625], ["O", "4e", 0.3785, 0.1633, 0.4091], ["O", "4e", 0.4324, 0.038, 0.0723], ["O", "4e", 0.482, 0.2466, 0.7896]], "relaxed_in": "r²SCAN+rVV10", "starting_structure": "a calculated one from the Materials Project"}, "values": {"stable_charges": null, "transition_levels": null, "formation_energy_with_fermi_level_at_valence_band_top_eV": null, "formation_energy_with_fermi_level_in_mid_gap_eV": null}, "ground_state": {"method": "r²SCAN+rVV10", "program": "our DFT code", "energy_above_hull_meV_per_atom": 0, "magnetic_order": "none"}, "notes_on_the_results": {"notes": ["The perfect crystal gains by a distortion that a defect or a carrier set off in another calculation, so it is probably unstable at 0 K, and these numbers are for the undistorted form.", "The band edges are HSE06's, by our DFT code, 6.8 eV apart. Aligned by the mean electrostatic potential, HSE06's valence-band top lies 0.84 eV below r²SCAN+rVV10's, and its conduction-band bottom 0.43 eV above r²SCAN+rVV10's, whose gap is 5.56 eV with the supercell's settings. Unless it is said below, a deep level stays put while those edges move, so its depth changes by that edge's shift.", "The defect's levels aren't settled, since at a charge of +1, 0 and −2 a run didn't finish or didn't settle, and at a charge of +4 and +3 the whole cell rearranged. Started from the same rearrangement, the perfect supercell gains nothing that matters in PBEsol, so the rearrangement is the defect's own, and reaches too far for this cell.", "The study goes on without counting those runs of the defect, so none of the numbers below is settled. That leaves no calculated state at a charge of +4, +3 and −2, though one there may be stable. It may lie far lower, so any formation energy below may be far too high, and any charge beyond those that were calculated is a guess. As the Fermi level rises through the gap, the defect's charge goes from +2 to +1, then 0, then −1. (+2/+1) lies 4.92 eV above the valence-band top and 1.92 eV below the conduction-band bottom. (+1/0) lies 5.59 eV above the valence-band top and 1.25 eV below the conduction-band bottom. (0/−1) lies 6.45 eV above the valence-band top and 0.38 eV below the conduction-band bottom.", "At a charge of +2, it has 6 O at 2.11 to 2.41 Å, and 4 H atoms have moved 0.7 to 0.9 Å off their sites. At a charge of +1, with one unpaired electron and 85% of the atoms' spin on two Zr, it has 6 O at 2.16 to 2.39 Å, and one H atom has moved 1.2 Å away from it. At a charge of 0, it has 6 O at 2.21 to 2.42 Å, and one H atom has moved 1.1 Å away from it. At a charge of −1, with three unpaired electrons and 80% of the atoms' spin on three Zr, it has 6 O at 2.22 to 2.47 Å, and one H atom has moved 1.2 Å away from it.", "Formation energy, not settled: 7.89 eV with the Fermi level in mid-gap (1.06 eV at the valence-band top and 11.18 eV at the conduction-band bottom), under the conditions of growth that favour the defect most, with a chemical potential, counted from the element at 0 K, of −7.99 eV for Zr, in equilibrium with H₂ gas at 1000 K and 1 bar and solid Zr₂O(PO₄)₂ from the Materials Project. Under the conditions that favour it least, it costs 2.28 eV more.", "At a charge of +1 the defect can capture a hole from the valence-band top, which frees 4.92 eV. Its luminescence isn't settled, since its levels aren't, so these numbers are only for information. The atoms then rearrange, by 54.7 amu^½ Å in mass-weighted distance, and give 1.76 eV to phonons, so the emission peaks at 3.15 eV. Of that relaxation, 0.49 eV is the correction for the cell's size, mostly for the ions' polarisation beyond it. The motion and its forces are only those within the cell. An atom moves by 1.5 Å or more, so that distance is too long if a like site lies nearer. By the forces that set off that motion, the phonons' mean energy is 63 meV, and so the Huang–Rhys factor is 28. That makes the band 0.79 eV wide at half its height in the cold, and 0.86 eV at 300 K. The two states' parabolas cross 1.4 eV up, which is the classical barrier to capture without light. Any error in HSE06's gap passes into these energies.", "At a charge of +4, +3, +2, +1, 0 and −2 at least one starting structure didn't settle, or rearranged the whole cell, and is left out. Where Zr has a partly filled d or f shell, its levels are less sure, since r²SCAN misplaces such a shell. At a charge of −1 a state with one unpaired electron lay lowest in PBEsol, but had some of its charge in a band. So the one that was kept, with three unpaired electrons, may be an excited state, and that charge more stable than it seems.", "These further numbers aren't settled. States at a charge of +4 and +3 aren't counted, since the whole cell rearranged. If they are counted, then by r²SCAN+rVV10's own states, at +4, +3, +2, +1, 0 and −1, (+4/+3) lies 3.34 eV above the valence-band top, and (+3/+2) lies 2.24 eV below the conduction-band bottom. The formation energy in mid-gap is then 6.71 eV, under the conditions of growth that favour the defect most.", "The remaining notes are on the crystal's structure and ground state.", "Learned potentials relaxed some other structures of this formula and put them higher, and DFT didn't calculate them, so one may still be lower."], "on_the_method": {"known_error": "This sort of defect wasn't checked systematically, but donors' levels deeper than 0.1 eV were 0.4 eV from measured ones on average, and anion vacancies' 0.6 eV; formation energies were 0.5 eV off for Schottky and Frenkel pairs, nearly all in halides, and a like calculation of neutral oxygen vacancies was 0.8 eV off."}}, "run_times": {"this_property": ["Our DFT code, r²SCAN single point, 2 runs (64 atoms): 8 s (18 k-points) and 14 s (60 k-points) on 16 vCPUs (AMD EPYC).", "Our DFT code, r²SCAN single point with band energies, 3 runs (64 atoms): from 18 s (32 k-points, bands at 4 k-points) to 28 s (18 k-points, bands at 43 k-points) on 16 vCPUs, summing to 67 s.", "Our DFT code, HSE06 single point with band energies (64 atoms, 8 k-points, bands at 1 k-point): 7.8 min on 16 vCPUs (Intel Xeon).", "Our DFT code, r²SCAN DFPT Γ-point phonons, permittivity and Born charges with their ground state (64 atoms, 18 k-points, further k-points of its own for the field's response): 2.4 min on 16 vCPUs (AMD EPYC).", "pydefect, finite-size charge corrections, 15 runs: 2 to 3 s each on 4 vCPUs (AMD EPYC), summing to 35 s.", "Its runs, timed or not, include those on the perfect crystal, and any on an element, but not those behind its hull of competing phases."]}}